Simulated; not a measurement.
{"formula": "CdAlSbS", "space_group": "R3m", "property": "point defect", "of": {"defect": "Pm on Cd's site"}, "method": {"name": "r²SCAN+rVV10 supercell at one k-point, searched from several starting structures in PBEsol, corrected for its size, and set against HSE06's band edges, with the 4f electrons of Pm held in the core, as many as Pm³⁺ has", "program": "VASP 6.6.1, with our DFT code for the band edges and the permittivity, and pydefect 0.10.1 for the correction", "known_error": "This sort of defect wasn't checked systematically, but donors' levels deeper than 0.1 eV were 0.4 eV from measured ones on average, and anion vacancies' 0.6 eV; any level at which the 4f shell of Pm gains or loses an electron is missing, and so is any charge that needs one; formation energies were 0.5 eV off for Schottky and Frenkel pairs, nearly all in halides, and a like calculation of neutral oxygen vacancies was 0.8 eV off."}, "notes": ["Charges from +1 to −1 were calculated, in a supercell of 48 atoms whose images lie 11.2 Å apart. There, at one mean-value k-point, away from Γ, VASP relaxed eleven defect structures with PBEsol, and then, with r²SCAN+rVV10, the best at each charge that the defect held. A relaxation stops, often at its first step in the second functional, once it is predicted to gain under 4 meV more in the first or 8 meV in the second, and that gain is counted. One that runs out of steps may have up to 50 meV left. The size correction (after Kumagai and Oba) uses a static permittivity of 10.4 to 10.7 by axis.", "Only the nearest neighbours are listed, so longer bonds may be left out.", "The remaining notes are on the crystal's structure and ground state.", "Without spin–orbit coupling, a narrow gap in r²SCAN+rVV10 of a compound of Sb, Te, Hg or Tl can be too wide as well as too narrow.", "With spin–orbit coupling a gap in r²SCAN+rVV10 is usually too narrow, so it needn't be nearer the real one than the gap without."], "caution": "Some of these results are doubtful; see the notes after them.", "structure": {"cell": {"a": 4.267, "c": 20.548}, "sites": [["Cd", "3a", 0, 0, 0], ["Al", "3a", 0, 0, 0.4883], ["Sb", "3a", 0, 0, 0.8657], ["S", "3a", 0, 0, 0.3769]], "relaxed_in": "r²SCAN+rVV10", "starting_structure": "a calculated one, made by putting other elements into a structure from the Materials Project or the Crystallography Open Database and relaxing it with the learned potential PET-OMat"}, "values": {"host_band_gap_eV": 1.05, "stable_charges": [1, 0], "transition_levels": [{"charges": "+1/0", "above_valence_band_eV": 1.02, "below_conduction_band_eV": 0.02, "kind": "shallow donor"}], "formation_energy_with_fermi_level_at_valence_band_top_eV": {"+1": 0.79, "0": 1.82, "-1": 3.65}, "formation_energy_with_fermi_level_in_mid_gap_eV": 1.32, "growth_for_these_energies": {"favours_the_defect": "most", "chemical_potentials_from_elements_at_0_K_eV": {"Pm": -3.41, "Cd": 0.0}, "in_equilibrium_with": ["the phases into which the crystal would decompose, in its place", "solid Al₂S₃ from the Materials Project", "solid AlSb from the Materials Project", "solid CdSb from the Materials Project", "solid Pm₃Al₅S₁₂ from OQMD"]}}, "ground_state": {"method": "r²SCAN+rVV10", "program": "our DFT code", "energy_above_hull_meV_per_atom": 36, "magnetic_order": "none"}, "notes_on_the_results": {"notes": ["Aligned by the mean electrostatic potential, HSE06's valence-band top lies 0.22 eV below r²SCAN+rVV10's, and its conduction-band bottom 0.21 eV above r²SCAN+rVV10's, whose gap is 0.62 eV with the supercell's settings. These values leave out spin–orbit coupling, which narrows the ground state's gap by 0.20 eV. Unless it is said below, a deep level stays put while those edges move, so its depth changes by that edge's shift.", "The level (+1/0) is shallow: no deeper state of its electron was found by a search that began in PBEsol, and a hydrogen-like model with a calculated band mass of 0.18 free-electron masses binds it by roughly 0.022 eV. No negative state was found to be stable in the gap (though the crossing (+1/−1) lies only 0.38 eV inside the conduction band).", "At a charge of +1, it has 3 S at 2.73 Å and 1 Sb at 3.32 Å, where Cd had 3 S at 2.62 Å and 1 Sb at 2.76 Å, and lies 1.0 Å off the site.", "At a charge of −1 it or the atoms near it can rearrange, but the best such structure that was found misses being stable by 0.78 eV where it comes nearest: it has 3 S at 2.74 to 2.83 Å, 1 Cd at 3.19 Å and 1 Sb at 3.30 Å, where Cd had 3 S at 2.62 Å and 1 Sb at 2.76 Å, and lies 0.9 Å off the site, and one Cd atom has moved 1.3 Å towards the defect's site.", "These energies put the crystal 36 meV per atom above its competing phases of other formulas, so it is taken as level with them, which narrows the chemical potentials' range or fixes them.", "The 4f electrons of Pm are held in the core, so any band edge, level or trapping that they would bring is left out. At a charge of −1 the extra electrons spread widely from each of the search's usual starting structures that settled in PBEsol, whose conduction band lies too low. So four distorted starting structures were relaxed again at a k-point where that band lies 0.67 eV higher. The lowest structure that kept those electrons localised was relaxed in r²SCAN+rVV10 at the usual k-point, and kept them there too."]}, "run_times": {"this_property": ["Our DFT code, r²SCAN single point, 2 runs (4 atoms): 5 s (108 k-points) and 8 s (392 k-points) on 4 vCPUs.", "Our DFT code, r²SCAN single point with band energies, 4 runs (4 atoms, 242 k-points): from 4 s (bands at 12 k-points) to 12 s (bands at 150 k-points) on 4 vCPUs, summing to 28 s.", "Our DFT code, HSE06 single point with band energies (4 atoms, 196 k-points, bands at 1 k-point): 20 s on 16 vCPUs (AMD EPYC 9R45).", "Our DFT code, r²SCAN single point with band energies (4 atoms, 196 k-points, bands at 4 k-points): 3 s on 4 vCPUs (Intel Xeon 6975P-C).", "Our DFT code, r²SCAN DFPT Γ-point phonons, permittivity and Born charges with their ground state (4 atoms, 392 k-points, further k-points of its own for the field's response): 3.9 min on 4 vCPUs (Intel Xeon Platinum 8259CL).", "pydefect, finite-size charge corrections, 11 runs: 2 to 4 s each on 4 vCPUs (AMD EPYC), summing to 33 s.", "Its runs, timed or not, include those on the perfect crystal, and any on an element, but not those behind its hull of competing phases."]}}